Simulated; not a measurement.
{"formula": "LiDyO2", "space_group": "Pnma", "property": "electronic permittivity and Born charges", "method": {"name": "HSE06 perturbation theory, with the ions held, on the structure from r²SCAN", "program": "our DFT code", "known_error": "In our tests of HSE06 on 19 crystals without moments, the electronic permittivity was typically 2% from the measured one, and at worst 35% too low, but no tested crystal had 4f in the core."}, "notes": ["The indices and the reflectance, at normal incidence, hold well below the gap and above the vibrations, and the polarisability is by Clausius and Mossotti's relation. A single permittivity is a mean over directions, and the single index and the reflectance follow from the mean electronic permittivity. The principal indices are listed lowest first, and the birefringence is their spread.", "Tensors have x along a and y in the plane of a and b, and a Born tensor is that of the atom at its site's listed position, with a row for each direction of the field. An element's sites are numbered in the structure's order.", "The structure's stability wasn't tested in HSE06.", "The remaining notes are on the crystal's structure and ground state.", "Dy is calculated as trivalent, with its 4f electrons held in the core, so their moment and levels are left out. Its PAW file is pslibrary's, regenerated with an added f projector that was set by agreement with VASP.", "The gap in r²SCAN is usually too narrow, but the 4f levels that are left out, above all Pr's and Tb's, can really lie inside a wide gap, and make the real one narrower still."], "caution": "Some of these results are doubtful; see the notes after them.", "values": {"electronic_permittivity": 3.4, "refractive_index": 1.84, "principal_refractive_indices": [1.793, 1.848, 1.893], "birefringence": 0.1, "reflectance_below_the_gap": 0.088, "electronic_polarisability_Å3_per_formula_unit": 5.25, "electronic_permittivity_tensor": [[3.41, 0, 0], [0, 3.58, 0], [0, 0, 3.21]], "born_charges_e": [{"site": "Li", "mean": 1.01, "tensor": [[0.92, 0, -0.01], [0, 0.95, 0], [0.01, 0, 1.14]]}, {"site": "Dy", "mean": 3.7, "tensor": [[3.76, 0, -0.15], [0, 4.06, 0], [-0.32, 0, 3.26]]}, {"site": "O1", "mean": -2.3, "tensor": [[-2.34, 0, 0.01], [0, -2.47, 0], [0.02, 0, -2.09]]}, {"site": "O2", "mean": -2.4, "tensor": [[-2.35, 0, 0.83], [0, -2.54, 0], [0.85, 0, -2.32]]}]}, "structure": {"cell": {"a": 11.147, "b": 3.366, "c": 5.266}, "sites": [["Li", "4c", 0.0665, 0.25, 0.0962], ["Dy", "4c", 0.3597, 0.25, 0.0457], ["O", "4c", 0.0266, 0.25, 0.7421], ["O", "4c", 0.2049, 0.25, 0.3056]], "relaxed_in": "r²SCAN", "starting_structure": "a calculated one from the Materials Project"}, "ground_state": {"method": "r²SCAN", "program": "our DFT code", "energy_above_hull_meV_per_atom": 0, "magnetic_order_without_4f_moments": "none"}, "notes_on_the_results": {"notes": ["The field's k-mesh was a little too coarse. So HSE06's response is corrected by two thirds of the change that r²SCAN shows from that mesh to a converged one, since HSE06's electronic permittivity changed by about that share in our tests. Uncorrected, the mean electronic permittivity is 3.37.", "The remaining notes are on the crystal's structure and ground state.", "Learned potentials relaxed some other structures of this formula and put them higher, and DFT didn't calculate them, so one may still be lower."]}, "run_times": {"this_property": ["Our DFT code, HSE06 single point (16 atoms, 12 k-points): 21 s on 16 vCPUs (AMD EPYC).", "Our DFT code, HSE06 DFPT permittivity and Born charges with their ground state (16 atoms, 12 k-points): 4.0 min on 16 vCPUs (AMD EPYC).", "Our DFT code, r²SCAN DFPT permittivity and Born charges with their ground state (16 atoms, 12 k-points): 53 s on 4 vCPUs (Intel Xeon).", "Our DFT code, r²SCAN DFPT permittivity and Born charges with their ground state (16 atoms, 48 k-points, 192-point k-mesh for the field's response in a reduced basis, 448-point k-mesh for the sum of the electric susceptibility): 67 s on 16 vCPUs (AMD EPYC).", "Together these used 90 vCPU-minutes."]}}